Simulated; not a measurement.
{"material": "amorphous SiO₂/largely crystalline HfO₂ with an oxide layer of 50% Ca and 50% Ta", "family": "dipole layers between amorphous silica and largely crystalline hafnia", "design": {"dopant": "Ta", "codopant": "Ca", "share": 50}, "added_cations_1e14_per_cm2": {"Ca": 3.63, "Ta": 3.63}, "method": "Learned potentials made this structure. NEP89 quenched the two films, and PET-MAD relaxed them, and then, with every mass set to 25 u, melted the middle of the stack at 5000 K, held it at 3200 K for 4.5 ps, cooled it to 1400 K in 9 ps and then to 100 K, and relaxed it. r²SCAN at 500 eV (PAW, Γ point, dipole correction) then relaxed it for up to 12 steps, towards 0.12 eV/Å. Atoms tagged 0 stayed where the potentials put them, and those tagged 2 moved as one body. The undoped stacks' and crystalline oxides' values were calculated beforehand in the DFT code, with the same PAW files. A threshold shift is the vacuum step of a blank, which is the same stack with a layer of HfO₂, less this stack's.", "check_against_measurements": "This method missed its check: for six elements, differences between mean shifts were 0.32 V off, where 0.25 was allowed and predicting no change gives 0.44. That supports a large change's direction, and not its size. The other quantities are unchecked. No measured shift was compared for Ca.", "limits": "There is no silicon channel, gate metal or fixed charge, and the layer was put at the interface by hand. The potentials have no explicit long-range electrostatics. PET-MAD's energies favour large dipoles more than r²SCAN's do, so it probably exaggerates differences between layers. The slab's free faces can set its gap. The melt's height is fixed by an assumed volume for each oxide, which the added thickness mostly repeats.", "note": "This is one small glass. Its step scatters from glass to glass by 0.6 to 1.2 V, depending on the layer, so only the mean of many is a prediction. A state's shares are as the DFT code divides it among the atoms, and another division would give other shares.", "zero_of_the_shifts": "The blank only adds HfO₂ to HfO₂, which should shift nothing, yet its vacuum step lies 0.26 ± 0.05 V from that of the stack with no layer, for an unknown cause. So the zero of these shifts is unsure by about that much, and those from the blank were mostly more negative than the measured ones.", "threshold_shift_of_all_cells_V": {"mean": -0.554, "standard_error": 0.076, "cells": 128, "mean_from_the_stack_with_no_layer": -0.289}, "r2SCAN": {"vacuum_step_hafnia_less_silica_eV": -1.431, "slab_gap_eV": 3.994, "highest_filled_state_shares": {"Si": 0.03, "O": 0.93, "Hf": 0.0, "Ca": 0.04, "Ta": 0.0}, "lowest_empty_state_shares": {"Si": 0.01, "O": 0.35, "Hf": 0.13, "Ca": 0.01, "Ta": 0.51}, "threshold_shift_V": -0.591, "largest_force_left_eV_per_angstrom": 0.051, "dopants": {"Ca": {"effective_coordination_number": 4.3, "oxygen_bond_angstrom": 2.312, "share_of_its_oxygens_on_Si": 0.53, "share_of_its_oxygens_on_Hf": 0.35}, "Ta": {"effective_coordination_number": 4.91, "oxygen_bond_angstrom": 1.927, "share_of_its_oxygens_on_Si": 0.4, "share_of_its_oxygens_on_Hf": 0.55}}, "Si_O_Si_bridges": 42, "oxygens_on_one_Si": 12, "O_O_bonds": 0}, "structure_from_the_learned_potentials": {"cell_angstrom": [10.5, 10.5, 29.0], "elements": "Si O Si O Si O Si Si O O O Si O Si O O O Si O O O O Si O Si O O O O Si O O O O O O Si Si Si Si Si O O O O O Si O O O O O O O O O Si O O O Si Si O O O Si O Si O O Si Si O O Hf Hf O O Hf O Hf O O O O Hf Hf O Hf O Hf O O Hf O O O O O Hf O Hf O O O O Hf O O O O Hf O O Hf O O Hf Hf O O Hf O Hf Hf O Hf O O O Hf O O O Hf O O O O O O Hf Hf O O O Ca O O Ta O Ta O O Ca O O Ca Ta O Ta Ca O O O O", "tags": "0101000011111101111111011001100100101110100001111000001000010100110100101212211221211221122211122111212111112212111122111222121212212212221212221111111111111111111111", "positions_angstrom": [[3.743, 9.258, 7.177], [7.015, 1.885, 12.13], [0.996, 9.025, 6.336], [4.689, 2.166, 13.374], [5.669, 6.847, 7.343], [3.729, 0.395, 7.391], [1.188, 6.043, 6.016], [9.689, 3.949, 5.785], [9.54, 8.965, 12.103], [10.493, 7.722, 14.238], [8.317, 4.112, 12.293], [8.727, 1.385, 9.23], [1.127, 7.363, 10.022], [2.869, 4.913, 12.935], [6.398, 7.084, 8.768], [7.837, 6.297, 13.813], [6.973, 2.521, 14.784], [8.869, 5.517, 12.849], [0.361, 4.822, 9.872], [8.926, 0.301, 10.392], [6.77, 4.957, 16.007], [2.421, 3.346, 12.911], [3.985, 4.706, 6.138], [10.275, 10.393, 14.114], [3.076, 1.936, 13.296], [5.349, 4.508, 5.212], [6.988, 3.467, 7.046], [8.641, 2.764, 10.083], [2.912, 1.008, 11.939], [10.188, 5.199, 8.45], [9.614, 4.097, 7.412], [1.703, 9.144, 12.847], [8.946, 6.193, 8.735], [3.477, 3.138, 6.376], [2.259, 5.41, 14.418], [4.702, 2.614, 8.458], [6.245, 1.742, 13.57], [8.432, 9.409, 11.025], [5.838, 9.358, 12.836], [4.295, 1.884, 7.073], [7.555, 3.199, 11.234], [2.595, 9.152, 6.028], [4.532, 5.652, 7.388], [8.241, 4.316, 5.079], [0.747, 9.041, 7.946], [4.366, 5.217, 12.632], [0.7, 6.046, 10.901], [8.417, 8.433, 9.757], [9.899, 6.286, 11.823], [8.18, 1.117, 6.041], [0.695, 7.567, 5.669], [9.844, 1.242, 8.051], [0.072, 10.287, 5.847], [0.232, 5.026, 5.199], [2.063, 9.738, 10.385], [2.716, 5.594, 5.612], [6.854, 4.629, 5.894], [5.634, 1.477, 6.261], [7.288, 1.22, 8.452], [6.2, 0.125, 13.847], [9.772, 1.103, 6.399], [0.111, 9.063, 13.304], [5.046, 8.304, 6.84], [3.22, 8.6, 8.57], [6.188, 3.68, 10.585], [7.823, 6.938, 9.626], [6.85, 6.189, 6.404], [1.718, 8.647, 9.222], [0.929, 5.877, 7.627], [10.278, 2.436, 5.601], [2.747, 9.88, 11.85], [7.044, 1.832, 6.956], [6.8, 10.139, 18.186], [3.134, 3.159, 21.908], [5.604, 1.292, 18.584], [1.885, 6.651, 23.494], [5.988, 4.905, 23.918], [4.16, 3.964, 15.797], [2.987, 10.36, 19.851], [0.738, 4.902, 23.921], [1.885, 3.153, 23.494], [4.316, 1.456, 20.233], [8.383, 3.152, 21.908], [7.048, 1.472, 20.002], [7.366, 2.699, 17.711], [9.797, 8.401, 22.39], [7.135, 3.154, 23.495], [1.708, 1.384, 17.141], [3.155, 3.382, 19.674], [0.74, 8.402, 23.914], [4.547, 8.405, 22.39], [5.662, 10.155, 22.105], [7.176, 4.905, 19.477], [3.337, 5.724, 16.49], [1.374, 7.075, 19.034], [0.74, 1.404, 23.917], [8.382, 6.656, 21.908], [9.535, 1.296, 20.255], [9.364, 10.236, 18.178], [5.488, 8.456, 18.319], [3.181, 4.907, 23.866], [8.184, 6.556, 19.818], [0.411, 6.65, 22.105], [0.691, 9.414, 16.502], [4.028, 8.386, 20.18], [1.236, 9.859, 19.183], [8.158, 10.152, 19.801], [6.866, 8.132, 19.711], [0.413, 3.154, 22.104], [3.131, 10.153, 21.906], [9.474, 8.484, 20.193], [9.798, 4.901, 22.391], [4.355, 4.929, 20.306], [9.587, 4.983, 20.27], [0.28, 1.334, 18.57], [2.454, 4.605, 17.989], [8.432, 1.407, 23.866], [1.884, 10.152, 23.491], [0.111, 8.487, 18.264], [1.875, 1.744, 19.758], [1.757, 4.808, 20.241], [9.798, 1.404, 22.39], [5.989, 1.403, 23.92], [7.133, 6.654, 23.493], [8.203, 3.21, 19.64], [3.182, 8.404, 23.865], [3.127, 6.47, 19.818], [3.182, 1.405, 23.859], [4.236, 6.811, 18.028], [8.429, 4.905, 23.863], [4.547, 4.905, 22.391], [9.438, 6.731, 18.234], [8.433, 8.404, 23.866], [8.382, 10.155, 21.909], [0.444, 5.156, 18.669], [5.661, 3.154, 22.106], [3.132, 6.654, 21.908], [5.99, 8.406, 23.917], [1.754, 6.954, 16.355], [0.409, 10.152, 22.104], [4.786, 3.157, 18.24], [4.55, 1.404, 22.389], [7.136, 10.154, 23.495], [5.661, 6.656, 22.103], [9.928, 4.952, 14.026], [2.336, 1.164, 14.482], [7.71, 0.443, 16.216], [9.976, 3.238, 18.462], [4.32, 9.411, 12.118], [0.611, 6.124, 15.069], [6.908, 9.493, 11.611], [0.868, 0.575, 15.66], [9.802, 1.527, 16.141], [4.634, 6.54, 15.233], [5.304, 5.666, 10.738], [4.273, 10.136, 18.316], [5.523, 1.373, 16.494], [4.975, 1.833, 10.35], [6.436, 6.738, 15.132], [6.033, 8.098, 13.756], [5.725, 3.272, 16.456], [8.885, 3.664, 15.913], [6.616, 7.879, 16.625], [1.947, 5.68, 11.828], [7.382, 6.304, 11.005], [0.016, 5.088, 16.532]]}, "structure_after_r2SCAN": {"cell_angstrom": [10.5, 10.5, 29.0], "elements": "Si O Si O Si O Si Si O O O Si O Si O O O Si O O O O Si O Si O O O O Si O O O O O O Si Si Si Si Si O O O O O Si O O O O O O O O O Si O O O Si Si O O O Si O Si O O Si Si O O Hf Hf O O Hf O Hf O O O O Hf Hf O Hf O Hf O O Hf O O O O O Hf O Hf O O O O Hf O O O O Hf O O Hf O O Hf Hf O O Hf O Hf Hf O Hf O O O Hf O O O Hf O O O O O O Hf Hf O O O Ca O O Ta O Ta O O Ca O O Ca Ta O Ta Ca O O O O", "tags": "0101000011111101111111011001100100101110100001111000001000010100110100101212211221211221122211122111212111112212111122111222121212212212221212221111111111111111111111", "positions_angstrom": [[3.743, 9.258, 7.177], [7.044, 2.1, 12.02], [0.996, 9.025, 6.336], [4.701, 2.335, 13.179], [5.669, 6.847, 7.343], [3.729, 0.395, 7.391], [1.188, 6.043, 6.016], [9.689, 3.949, 5.785], [9.415, 9.102, 12.117], [10.445, 7.979, 14.226], [8.42, 4.282, 12.2], [8.728, 1.462, 9.209], [1.16, 7.427, 9.997], [2.907, 5.051, 12.918], [6.398, 7.084, 8.768], [7.909, 6.47, 13.765], [6.966, 2.83, 14.63], [8.94, 5.684, 12.803], [0.378, 4.869, 9.88], [8.946, 0.422, 10.4], [6.859, 5.274, 15.966], [2.394, 3.503, 12.929], [3.985, 4.706, 6.138], [10.225, 10.639, 14.061], [3.087, 2.092, 13.186], [5.349, 4.508, 5.212], [6.988, 3.467, 7.046], [8.663, 2.888, 9.98], [2.864, 1.195, 11.821], [10.188, 5.199, 8.45], [9.614, 4.097, 7.412], [1.622, 9.362, 12.773], [8.946, 6.193, 8.735], [3.477, 3.138, 6.376], [2.321, 5.641, 14.357], [4.702, 2.614, 8.458], [6.267, 1.977, 13.452], [8.382, 9.529, 10.959], [5.832, 9.59, 12.743], [4.295, 1.884, 7.073], [7.619, 3.403, 11.135], [2.595, 9.152, 6.028], [4.532, 5.652, 7.388], [8.241, 4.316, 5.079], [0.747, 9.041, 7.946], [4.42, 5.288, 12.63], [0.75, 6.118, 10.868], [8.417, 8.542, 9.687], [9.976, 6.45, 11.788], [8.18, 1.117, 6.041], [0.695, 7.567, 5.669], [9.844, 1.242, 8.051], [0.072, 10.287, 5.847], [0.232, 5.026, 5.199], [2.056, 9.85, 10.322], [2.716, 5.594, 5.612], [6.854, 4.629, 5.894], [5.634, 1.477, 6.261], [7.288, 1.22, 8.452], [6.227, 0.361, 13.734], [9.772, 1.103, 6.399], [0.04, 9.294, 13.257], [5.046, 8.304, 6.84], [3.22, 8.6, 8.57], [6.263, 3.919, 10.488], [7.857, 7.024, 9.597], [6.85, 6.189, 6.404], [1.727, 8.707, 9.212], [0.929, 5.877, 7.627], [10.278, 2.436, 5.601], [2.704, 10.064, 11.79], [7.044, 1.832, 6.956], [6.922, 10.529, 18.136], [3.268, 3.611, 21.819], [5.747, 1.706, 18.508], [2.019, 7.103, 23.406], [6.122, 5.357, 23.829], [4.245, 4.269, 15.675], [3.116, 10.806, 19.757], [0.872, 5.354, 23.832], [2.019, 3.605, 23.405], [4.45, 1.896, 20.149], [8.517, 3.604, 21.82], [7.176, 1.888, 19.946], [7.464, 3.06, 17.64], [9.931, 8.853, 22.301], [7.269, 3.606, 23.406], [1.782, 1.672, 17.0], [3.3, 3.819, 19.571], [0.874, 8.854, 23.826], [4.681, 8.857, 22.301], [5.796, 10.607, 22.016], [7.31, 5.301, 19.417], [3.44, 6.05, 16.403], [1.514, 7.484, 18.903], [0.874, 1.856, 23.828], [8.516, 7.108, 21.819], [9.671, 1.73, 20.164], [9.482, 10.658, 18.097], [5.588, 8.863, 18.235], [3.315, 5.359, 23.778], [8.296, 6.96, 19.742], [0.545, 7.102, 22.016], [0.768, 9.696, 16.416], [4.171, 8.825, 20.088], [1.363, 10.282, 19.108], [8.29, 10.581, 19.723], [6.972, 8.512, 19.61], [0.547, 3.606, 22.015], [3.265, 10.605, 21.818], [9.596, 8.917, 20.118], [9.932, 5.353, 22.302], [4.485, 5.379, 20.2], [9.731, 5.414, 20.184], [0.41, 1.753, 18.47], [2.532, 4.93, 17.864], [8.566, 1.859, 23.777], [2.018, 10.604, 23.403], [0.217, 8.893, 18.224], [2.022, 2.185, 19.612], [1.905, 5.256, 20.131], [9.932, 1.856, 22.302], [6.123, 1.855, 23.831], [7.267, 7.106, 23.404], [8.336, 3.611, 19.557], [3.316, 8.856, 23.776], [3.256, 6.92, 19.738], [3.316, 1.857, 23.771], [4.323, 7.214, 17.923], [8.563, 5.357, 23.774], [4.681, 5.357, 22.302], [9.547, 7.154, 18.166], [8.567, 8.856, 23.778], [8.516, 10.607, 21.82], [0.56, 5.578, 18.58], [5.795, 3.606, 22.017], [3.266, 7.106, 21.819], [6.124, 8.858, 23.828], [1.868, 7.25, 16.216], [0.543, 10.604, 22.016], [4.895, 3.55, 18.122], [4.684, 1.856, 22.3], [7.27, 10.606, 23.407], [5.795, 7.108, 22.014], [10.022, 5.15, 13.975], [2.423, 1.264, 14.377], [7.821, 0.721, 16.134], [10.085, 3.645, 18.36], [4.275, 9.605, 12.118], [0.672, 6.407, 14.992], [6.824, 9.695, 11.45], [0.911, 0.84, 15.557], [9.882, 1.861, 16.03], [4.746, 6.83, 15.125], [5.363, 5.881, 10.795], [4.395, 10.556, 18.234], [5.655, 1.694, 16.42], [5.034, 2.034, 10.396], [6.54, 7.049, 15.065], [6.143, 8.332, 13.63], [5.813, 3.6, 16.32], [8.984, 3.973, 15.868], [6.702, 8.255, 16.518], [2.034, 5.783, 11.754], [7.447, 6.49, 11.026], [0.041, 5.462, 16.48]]}, "run_times": ["melt and quench of 2 cells with the learned potential PET-MAD, 64 runs (166 atoms): 2,098 to 5,606 s each on 4 vCPUs (AMD EPYC, Intel Xeon).", "r²SCAN relaxation, 128 runs (166 atoms): 123 to 838 s each on 16 vCPUs (AMD EPYC, Intel Xeon).", "HSE06 single point, 4 runs (166 atoms): 647 to 908 s each on 16 vCPUs (AMD EPYC, Intel Xeon)."]}